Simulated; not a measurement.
{"formula": "ZrGe", "space_group": "Pnma", "property": "surface energy and work function", "of": {"face": "(2 1 0)", "termination": "Ge, with Zr at 0.13 Å beneath it as cut"}, "method": {"name": "r²SCAN on a slab", "program": "dft", "known_error": "In our r²SCAN tests, work functions were 0.2 eV too low on average and up to 0.7 (37 faces of 16 crystals), and five elements' mean surface energies within 21% of measurement; compounds' are untested."}, "notes": ["The surface stress is rough: in our test on one face of a metal, it went from 0.8 to 1.9 N/m with the mesh and the thickness.", "The cut breaks 21.0 Zr–Ge (2.77 to 3.05 Å), 10.5 Zr–Zr (3.49 Å) and 3.5 Ge–Ge (2.65 Å) bonds per nm², for the two new faces together.", "The slab is bare and stoichiometric. A learned potential (PET-OMat) chose its cut and starting positions, from which r²SCAN relaxed it. A reconstruction may have been missed, and no other thickness was tried."], "values": {"surface_energy_J_per_m2": 1.21, "work_function_eV": 4.12, "tensile_surface_stress_averaged_over_directions_N_per_m": 2.2, "outer_atoms_move_out_from_slab_middle_A": {"Ge": 0.11}}, "structure": {"cell": {"a": 7.102, "b": 3.916, "c": 5.408}, "sites": [["Zr", "4c", 0.1773, 0.25, 0.1314], ["Ge", "4c", 0.0476, 0.25, 0.6532]], "relaxed_in": "r²SCAN", "starting_structure": "a calculated one from the Materials Project", "slab": {"atoms": 32, "thickness_A": 10.5, "surface_cell": {"a": 5.41, "b": 10.57, "gamma": 90.0}}}, "ground_state": {"method": "r²SCAN", "program": "dft", "energy_above_hull_meV_per_atom": 0, "magnetic_order": "none"}, "run_times": {"this_property": ["The learned potential PET-OMat, first guess at the structure, which DFT may not use (8 atoms): 9 s on 4 vCPUs (Intel Xeon).", "The learned potential PET-OMat, screening and relaxations of candidate slabs, 3 runs (at most 112 atoms): from 26 s (1 face) to 1.8 min (14 faces) on 16 vCPUs, summing to 2.7 min.", "r²SCAN relaxation in a fixed cell, 4 runs (cell with vacuum): from 1.8 min (16 atoms, 70 k-points, 5 steps) to 4.7 min (32 atoms, 28 k-points, 5 steps) on 16 vCPUs (Intel Xeon), summing to 13 min.", "r²SCAN single point, 7 runs: from 16 s (8 atoms, 1,400 k-points) to 83 s (32 atoms, 60 k-points, cell with vacuum) on 16 vCPUs, summing to 4.3 min.", "Together these used 5.4 vCPU-hours.", "These runs were for 4 cuts of its faces together."]}}